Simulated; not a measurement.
{"formula": "Ta3N5", "space_group": "Cmcm", "property": "point defect", "of": {"defect": "Ni on Ta's site", "site": ["Ta", "8f", 0, 0.1334, 0.56]}, "method": {"name": "HSE06 supercell at one k-point, with the atoms relaxed from where r²SCAN left them after a search in PBEsol, and corrected for its size, with r²SCAN's changes of energy in a larger supercell of 160 atoms", "program": "VASP 6.6.1, with our DFT code for the band gap and the permittivities, and pydefect 0.10.1 for the correction", "known_error": "Twelve levels of V to Ni in five semiconductors, none an oxide or halide, lay 0.2 eV too near the valence band on average and up to 0.75; those tests had no larger supercell and no relaxation in the hybrid. This method failed a later check on 3d metals on a host atom's site, though it would have passed without the cases in Ge. It missed 10 of 29 measured levels, and we allowed at most a fifth. With each missed one put at a band edge, it was off by 22% of the gap on average, and a guess of mid-gap by 22%. That leaves out 16 more, which it hadn't settled or hadn't been run for. Of the 14 in hosts other than Ge it missed 1, and was off by 9%, against that guess's 22%."}, "notes": ["Only the nearest neighbours are listed, so longer bonds may be left out. An element's sites are numbered in the order in which the structure lists them.", "A shallow level's depth isn't the hybrid's own, since the model takes its mass and permittivity from the study in r²SCAN.", "The remaining notes are on the crystal's structure and ground state.", "The gap in r²SCAN is typically 20 to 30% too narrow, by our tests."], "caution": "Some of these results are doubtful; see the notes after them.", "values": {"host_band_gap_eV": 2.24, "stable_charges": [0, -1, -2, -3], "further_charges_may_be_stable": true, "transition_levels": [{"charges": "0/-1", "above_valence_band_eV": 0.0, "below_conduction_band_eV": 2.24, "kind": "shallow acceptor"}, {"charges": "-1/-2", "above_valence_band_eV": 0.68, "below_conduction_band_eV": 1.56}, {"charges": "-2/-3", "above_valence_band_eV": 1.05, "below_conduction_band_eV": 1.18}], "capture_of_a_carrier": {"charge_before": -2, "captures": "electron", "zero_phonon_line_eV": 1.18, "relaxation_energy_eV": 0.82, "mean_phonon_energy_meV": 68, "huang_rhys_factor": 12.1, "classical_barrier_to_nonradiative_capture_eV": 0.04, "emission_peak_if_radiative_eV": null, "emission_width_at_300_K_eV": null}}, "structure": {"cell": {"a": 3.873, "b": 10.26, "c": 10.296}, "sites": [["Ta", "4c", 0, 0.1968, 0.25], ["Ta", "8f", 0, 0.1334, 0.56], ["N", "4c", 0, 0.7631, 0.25], ["N", "8f", 0, 0.047, 0.1188], ["N", "8f", 0, 0.3079, 0.0741]], "relaxed_in": "r²SCAN", "starting_structure": "a measured one from the Crystallography Open Database"}, "ground_state": {"method": "r²SCAN", "program": "our DFT code", "energy_above_hull_meV_per_atom": 0, "magnetic_order": "none"}, "notes_on_the_results": {"notes": ["Charges from −1 to −4 were calculated, in a supercell of 80 atoms whose images lie 10.3 Å apart. There, at one mean-value k-point, away from Γ, VASP relaxed 49 defect structures with PBEsol, and then, with r²SCAN, the best at each charge that the defect held. A relaxation stops, often at its first step in the second functional, once it is predicted to gain under 4 meV more in the first or 8 meV in the second, and that gain is counted. One that runs out of steps may have up to 50 meV left. The size correction (after Kumagai and Oba) uses a static permittivity of 33 to 56 by axis. Each of two sites of Ta had its own search through the charges. The numbers here are for the site Ta2, on which the defect costs least in r²SCAN, to within 0.05 eV, at a charge of −1.", "VASP then relaxed the perfect cell and four of the defect's structures in HSE06, on the same lattice. The perfect cell's atoms moved by up to 0.01 Å, which gained 0.02 eV, and the defect's structures were given the same moves beforehand. The valence-band top is the perfect cell's highest level, moved by r²SCAN's step from its k-point to the true top, and the gap of 2.2 eV is HSE06's by our DFT code. These values leave out spin–orbit coupling, which hardly changes the ground state's gap.", "With r²SCAN, VASP also relaxed the states that are stable or nearly so in a larger supercell, of 160 atoms whose images lie 12.9 Å apart, and corrected them likewise. That changed their energies by +0.02 eV at −1, +0.04 eV at −2 and +0.08 eV at −3. HSE06 wasn't run in that cell, and its energies at those charges are given the same changes.", "As the Fermi level rises through the gap, the defect's charge goes from 0 to −1, then −2, then −3. (0/−1) is shallow: no supercell had that charge, and a hydrogen-like model with a calculated band mass of 0.57 free-electron masses binds it by under 0.01 eV. (−1/−2) lies 0.68 eV above the valence-band top and 1.56 eV below the conduction-band bottom. (−2/−3) lies 1.05 eV above the valence-band top and 1.18 eV below the conduction-band bottom. No positive state was found to be stable in the gap.", "Counting from the valence-band top, the study from r²SCAN's energies, in the same gap, has (0/−1) shallow, under 0.01 eV from the valence-band top by a hydrogen-like model; (−1/−2) at 1.13 eV; (−2/−3) at 1.39 eV.", "At a charge of −3, with two unpaired electrons and 84% of the atoms' spin on one Ni, it has 6 N at 2.01 to 2.38 Å, where Ta had 6 N at 1.95 to 2.25 Å. At a charge of −2, with one unpaired electron and 72% of the atoms' spin on one Ni, it has 5 N at 1.97 to 2.08 Å, where Ta had 6 N at 1.95 to 2.25 Å (of which 1 N is now 2.52 Å away). At a charge of −1, it has 6 N at 1.96 to 2.20 Å, where Ta had 6 N at 1.95 to 2.25 Å.", "The defect's own relaxation in HSE06 gained 0.01 eV at −1, 0.02 eV at −2, 0.03 eV at −3 and 0.08 eV at −4.", "At a charge of −2 the defect can capture an electron from the conduction-band bottom, which frees 1.18 eV. The atoms then move, by 2.3 amu^½ Å in mass-weighted distance, and give 0.82 eV to phonons, so the emission peaks at 0.36 eV. Of that relaxation, 0.20 eV is the correction for the cell's size, mostly for the ions' polarisation beyond it. The motion and its forces are only those within the cell. By the forces that set off that motion, the phonons' mean energy is 68 meV, and so the Huang–Rhys factor is 12. That makes the band 0.56 eV wide at half its height in the cold, and 0.60 eV at 300 K. The two states' parabolas cross 0.04 eV up, which is the classical barrier to capture without light. Any error in HSE06's gap passes into these energies. Stiff modes rule the phonons' mean energy, so the Huang–Rhys factor is a lower bound. This isn't the light of a transition within Ni's own d or f shells, which wasn't calculated. By these energies so much of what the capture frees goes to phonons that it would hardly give light, so its peak and width are only for information. In our one test, HSE06 put the emission of C in GaN 0.6 eV too low.", "Where Ni has a partly filled d or f shell, its levels are less sure, since its starting structures and spins come from semilocal functionals, and a hybrid too can misplace such a shell. No run was made at a charge of 0, so a deeper state there isn't ruled out. No run was made at a positive charge, since the search stops where PBEsol shows no level of the defect's own for more holes, so such a state isn't ruled out.", "The levels on the other site are only for information, and are from r²SCAN's energies in the first supercell, counted from HSE06's valence-band top. On Ta1 it costs 0.13 eV more in mid-gap, and has (0/−1) shallow, under 0.01 eV from the valence-band top by a hydrogen-like model; (−1/−2) at 0.81 eV; (−2/−3) at 1.13 eV.", "The functionals r²SCAN and HSE06 agree that this defect can turn negative (an acceptor level), and that it is stable at a charge of 0, −1, −2 and −3. A level counts here however deep it is, and needn't dope the crystal. Further charges may be stable in each. The defect has no settled list of charges in DD-RSH-CAM. Of the levels that can be compared, (−2/−3) differs most: r²SCAN, HSE06 and DD-RSH-CAM put it 62%, 47% and 38% of the way up their gaps, and differ by 24% of the gap. Levels that aren't settled in DD-RSH-CAM are left out of this comparison, and the functionals may differ more on those. These results aren't independent: each hybrid starts from r²SCAN's structures and spins and tries no other charge, and r²SCAN takes HSE06's band edges.", "Across a series of dopants on Ta's site in this crystal, r²SCAN and HSE06 agree on the trend of the levels that both give as values. Among 7 dopants, 10 pairs of those levels have the same charges and lie at least 5% of the gap apart in some functional, and both put 10 of these pairs in the same order. That leaves out any level that one of them doesn't settle, on which they may agree less. On whether a dopant can turn positive, negative, both or neither anywhere in the gap, they agree for 10 of the 10 whose stable charges both give. DD-RSH-CAM has too few of those levels to be compared."]}, "run_times": {"this_property": ["Our DFT code, r²SCAN single point (16 atoms, 48 k-points): 7 s on 4 vCPUs (AMD EPYC).", "Our DFT code, HSE06 single point with band energies (16 atoms, 81 k-points, bands at 10 k-points): 2.4 min on 16 vCPUs (AMD EPYC).", "Our DFT code, r²SCAN single point with band energies (16 atoms, 96 k-points, bands at 4 k-points): 10 s on 4 vCPUs (AMD EPYC).", "Our DFT code, r²SCAN DFPT Γ-point phonons, permittivity and Born charges with their ground state (16 atoms, 80 k-points, further k-points of its own for the field's response): 58 s on 16 vCPUs (Intel Xeon).", "pydefect, finite-size charge corrections, 81 runs: 1 to 4 s each on 4 vCPUs (AMD EPYC), summing to 3.2 min.", "Its runs, timed or not, include those on the perfect crystal, and the semilocal search for the defect's structures."]}}